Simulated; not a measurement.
{"formula": "NaI", "space_group": "Fm-3m", "property": "relaxed structure and ground state", "method": {"name": "OFR2", "program": "VASP 6.6.1", "in_general": "The crystal is relaxed with density functional theory in VASP, a plane-wave PAW code, using OFR2, a meta-GGA functional that takes the density's Laplacian in place of the orbitals' kinetic energy, with spin. DFT starts from a learned potential's guess (PET-MAD or PET-OMat) where that lies near the starting structure, and from the starting structure too where the guess goes far. A few collinear magnetic orders are tried wherever a moment survives, and the relaxation keeps the starting symmetry unless such an order lowers it. All this is at 0 K, for perfectly ordered crystals, without zero-point energy, spin–orbit coupling, a Hubbard U or long-range dispersion forces. VASP gives the energies, forces and stresses, and our own optimiser moves the atoms and the cell, with the stress corrected for the finite cutoff. In our tests 14 of 17 magnets with up to four atoms gave a result, for 4 to 38 core-hours each, and most larger ones hadn't after three hours on 16 CPUs. Its stress missed its energy's slope by enough to move the volumes of elemental H, Mn and Fe by 4 to 5%, and its forces on Zr were noisy by up to 0.08 eV/Å. Two elements that it doesn't take here converged in it to energies that seem too low by over 0.1 eV per atom, and a compound could do the same.", "caveats": ["Spin–orbit coupling, which is left out, may narrow this gap. In our tests on 207 iodides, pooled over methods from PBE and r²SCAN to hybrids and G₀W₀, it took 0.2 eV off the gap in the median, and up to 0.5.", "In our tests this functional took one or more elements, which it isn't run on, to energies that seem too low by over 0.1 eV per atom. A compound could do the same."]}, "values": {"volume_Å3_per_atom": 32.44, "density_g_per_cm3": 3.84, "formation_energy_eV_per_atom": -1.338, "band_gap_eV": 4.12, "least_direct_gap_eV": 4.12, "magnetic_order": "none"}, "structure": {"cell": {"a": 6.379}, "sites": [["Na", "4a", 0, 0, 0], ["I", "4b", 0.5, 0.5, 0.5]], "relaxed_in": "OFR2", "starting_structure": "a measured one from the Crystallography Open Database", "before_relaxation": {"space_group": "Fm-3m", "cell": {"a": 6.473}, "sites": [["Na", "4a", 0, 0, 0], ["I", "4b", 0.5, 0.5, 0.5]]}}, "measured": ["Measured at an unlisted temperature: a = 6.473 Å (Wyckoff, Crystal Structures, volume 1, 1963; COD 9008681). The relaxed volume is 4.3% smaller."], "notes_on_the_results": {"notes": ["Relaxed NaI: space group Fm-3m, 2 atoms in the primitive cell, 32.44 Å³ per atom, 3.84 g/cm³", "Neighbours: Na has 6 I at 3.19 Å [NaI₆ octahedron]. I has 6 Na at 3.19 Å.", "Formation energy: −1.338 eV per atom, from bcc Na (space group Im-3m) and solid I₂ (space group Cmce).", "Magnetism: no moments survive from a start with parallel spins.", "Band gap (OFR2): 4.12 eV, direct, at Γ. Spin–orbit coupling, which is left out, may narrow this gap. In our tests on 207 iodides, pooled over methods from PBE and r²SCAN to hybrids and G₀W₀, it took 0.2 eV off the gap in the median, and up to 0.5."]}, "run_times": {"this_calculation": ["VASP, OFR2 single point, 2 runs (2 atoms): 34 s (4×4×4 k-mesh, spin-polarised, light settings) and 1.8 min (7×7×7 k-mesh) on 4 vCPUs.", "The learned potential PET-OMat, finite-difference Hessian to precondition DFT's relaxation (2 atoms): 7 s on 4 vCPUs (AMD EPYC).", "VASP, OFR2 relaxation (2 atoms, 4×4×4 k-mesh, 2 steps): 1.8 min on 4 vCPUs (Intel Xeon).", "VASP, OFR2 single point with band energies (2 atoms, 5×5×5 k-mesh, bands at 49 k-points): 4.2 min on 4 vCPUs (AMD EPYC).", "Together these used 34 vCPU-minutes."]}}